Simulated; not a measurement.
{"formula": "Rb2UNpN4", "space_group": "P2/m", "property": "band gap", "method": {"name": "HSE06, without phonons or spin–orbit coupling", "program": "dft", "known_error": "We have no test on such magnets, and in our tests on four magnetic dioxides of actinides HSE06 missed the measured gap by 0.3 eV on average."}, "notes": ["HSE06 with spin–orbit coupling isn't set up here for magnets.", "Spin–orbit coupling, which is left out, splits a partly filled f shell, and may change this gap markedly.", "Coordinates of k are in the reciprocal axes of the conventional cell.", "The remaining notes are on the crystal's structure and ground state.", "A partly filled 5f shell has several states in r²SCAN, and a calculation can end in one that is up to 0.1 eV per atom above the lowest, with another gap and another ranking of the magnetic orders. In our tests, r²SCAN's volumes for metals with moments on uranium, plutonium or americium ran from 6% too small to 15% too large. In our tests against measurement, r²SCAN bound U₂N₃ too strongly, by 0.12 to 0.15 eV per atom, though it had UN's formation energy right.", "The ground state's moments on uranium and neptunium are the spins alone, without the orbital moments that spin–orbit coupling brings. The real moments on uranium and neptunium, and their order, may be quite different, and in many such metals they vanish.", "DFT can miss strong correlation in the 5f bands of uranium and neptunium, so the real states at the Fermi level may be quite different.", "r²SCAN can give a metal moments that are too large, or that the real one lacks, and can choose the wrong order."], "caution": "The crystal's structure or ground state is in some doubt; see the notes after the results.", "structure": {"cell": {"a": 6.196, "b": 3.523, "c": 6.986, "beta": 107.45}, "sites": [["Rb", "1a", 0, 0, 0], ["Rb", "1e", 0.5, 0.5, 0], ["U", "1f", 0, 0.5, 0.5], ["Np", "1g", 0.5, 0, 0.5], ["N", "2m", 0.2054, 0, 0.6538], ["N", "2n", 0.2771, 0.5, 0.3508]], "relaxed_in": "r²SCAN", "starting_structure": "a calculated one from the Alexandria database"}, "values": {"band_gap_eV": 1.23, "gap_type": "direct", "valence_top_at": "zone-boundary point k = (0, 0.5, 0.5)", "conduction_bottom_at": "zone-boundary point k = (0, 0.5, 0.5)", "least_direct_gap_eV": 1.23, "band_gap_with_spin_orbit_eV": null}, "ground_state": {"method": "r²SCAN", "program": "dft", "energy_above_hull_meV_per_atom": 0, "band_gap_eV": 0.0, "band_gap_with_spin_orbit_eV": 0.0, "magnetic_order": "ferromagnetic", "kind_of_order_is_decided_in_this_method": false}, "notes_on_the_results": {"notes": ["Both edges belong to the majority spin.", "The structure was relaxed as a metal's, since r²SCAN leaves it no gap.", "The remaining notes are on the crystal's structure and ground state.", "The magnetic order is undecided, since the lowest states are too close to rank with confidence."]}, "run_times": {"this_property": ["HSE06 single point with band energies, 2 runs (8 atoms, 120 k-points, bands at 10 k-points, spin-polarised): 15 to 19 min each on 16 vCPUs (Intel Xeon).", "PBEsol+U single point, 2 runs (8 atoms, 16 k-points, spin-polarised): 18 s to 1.8 min each on 4 vCPUs (Intel Xeon).", "PBEsol+U search for the lowest filling of the orbitals (8 atoms, 16 k-points, spin-polarised, light settings): 45 s on 4 vCPUs (Intel Xeon).", "Together these used 9.3 vCPU-hours."]}}